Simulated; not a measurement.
{"formula": "Ca2Pd2Cu4P5", "space_group": "I4/mmm", "property": "relaxed structure and formation energy", "method": {"name": "r²SCAN", "program": "dft", "known_error": "On compounds other than oxides and halides in our tests, it missed measured formation enthalpies by 0.06 eV per atom and volumes by 1.6% on average. Its competing phases and elements may have used any of our builds. Put on one zero, their energies agreed within 0.13 meV per atom in nine of ten, but about one magnetic run in fifty ended in another state."}, "notes": ["A learned potential took the relaxation's first steps, and DFT finished it. No distortion of lower symmetry was looked for, except any that an order of spins or orbitals brings, so the crystal may be unstable against one.", "The hull is built from a list of measured and predicted phases of these elements, in the same method. Most of those were relaxed by a learned potential and then loosely by DFT, which in a few left the potential's cell as it was.", "In our tests the cohesive energies of 22 transition metals missed by 0.4 eV per atom on average, and a compound carries its elements' errors in proportion.", "The states at the Fermi level are averaged over about 0.1 eV.", "A label such as P1 counts that element's sites, in the structure's order.", "Our list of phases has no other structure of this formula, so none was compared."], "structure": {"cell": {"a": 4.044, "c": 24.6}, "sites": [["Ca", "4e", 0, 0, 0.148], ["Pd", "4d", 0, 0.5, 0.25], ["Cu", "8g", 0, 0.5, 0.0526], ["P", "2a", 0, 0, 0], ["P", "4e", 0, 0, 0.3058], ["P", "4e", 0, 0, 0.3955]], "relaxed_in": "r²SCAN", "before_relaxation": {"source": "a calculated one, made by putting other elements into a structure from the Materials Project or the Crystallography Open Database and relaxing it with the learned potential PET-OMat", "space_group": "I4/mmm", "cell": {"a": 4.062, "c": 24.819}, "sites": [["Ca", "4e", 0, 0, 0.1486], ["Pd", "4d", 0, 0.5, 0.25], ["Cu", "8g", 0, 0.5, 0.0528], ["P", "2a", 0, 0, 0], ["P", "4e", 0, 0, 0.306], ["P", "4e", 0, 0, 0.3955]]}}, "values": {"formation_energy_eV_per_atom": -0.642, "energy_above_hull_meV_per_atom": 23, "cohesive_energy_eV_per_atom": 4.09, "band_gap_eV": 0.0, "states_at_fermi_level_per_eV_per_atom": 0.26, "unenhanced_sommerfeld_coefficient_mJ_per_K2_per_mol_of_atoms": 0.61, "density_g_per_cm3": 5.8, "volume_Å3_per_atom": 15.47, "magnetic_order": "none", "dimensions_of_bonding": 3, "is_polar": false, "nearest_neighbours_Å": {"P–P": 2.21, "Cu–P": 2.39, "Pd–P": 2.44, "Ca–P": 3.05}, "neighbours": {"Ca": "8 P (4 at 3.05 and 4 at 3.08 Å) and 4 Cu at 3.10 Å [1 more P at 3.64 Å]", "Pd": "4 P at 2.44 Å and 4 Pd at 2.86 Å [PdP₄ tetrahedron]", "Cu": "4 P (2 at 2.39 and 2 at 2.40 Å), 5 Cu (1 at 2.59 and 4 at 2.86 Å) and 2 Ca at 3.10 Å [CuP₄ tetrahedron, angles 107 to 115°]", "P1": "8 Cu at 2.40 Å", "P2": "1 P at 2.21 Å, 4 Pd at 2.44 Å and 4 Ca at 3.08 Å", "P3": "1 P at 2.21 Å, 4 Cu at 2.39 Å and 4 Ca at 3.05 Å"}, "shortest_distances_of_other_pairs_Å": {"Ca–Pd": 3.22}, "lowest_mixture_of_other_formulas": [{"formula": "CaCu4P2", "space_group": "P4_2/mnm", "share_of_atoms": 0.453, "formation_energy_eV_per_atom": -0.514, "structure_is_from": "the Materials Project"}, {"formula": "PdP2", "space_group": "C2/c", "share_of_atoms": 0.219, "formation_energy_eV_per_atom": -0.497, "structure_is_from": "the Materials Project"}, {"formula": "Ca2Pd4P3", "space_group": "I-4m2", "share_of_atoms": 0.182, "formation_energy_eV_per_atom": -0.978, "structure_is_by_analogy": true}, {"formula": "CaCuP", "space_group": "P6_3/mmc", "share_of_atoms": 0.146, "formation_energy_eV_per_atom": -0.997, "structure_is_from": "the Materials Project"}], "energy_above_that_mixture_meV_per_atom": 23}, "notes_on_the_results": {"notes": ["Through its 8 P, Ca shares faces with 4 Ca, edges with 4 Ca, 4 Pd and 4 Cu, and corners with 8 Pd and 8 Cu. Through its 4 P, Pd shares edges with 4 Ca and 4 Pd, and corners with 8 Ca and 4 Pd (Pd–P–Pd 112°). Through its 4 P, Cu shares edges with 2 Ca and 5 Cu, and corners with 4 Ca and 10 Cu (Cu–P–Cu 107 to 180°).", "The formation energy is relative to fcc Ca, fcc Pd (ferromagnetic in r²SCAN, unlike the real metal; the moments lower that metal by about 10 meV per Pd atom), fcc Cu and black P (measured enthalpies usually start from red P or else from white P, which lies higher).", "No lower state came from starting with parallel or opposed spins."]}, "run_times": {"relaxation_and_ground_state": ["The learned potential PET-MAD, first guess at the structure, which DFT may not use (13 atoms): 11 s on 4 vCPUs (Intel Xeon).", "r²SCAN single point, 8 runs (13 atoms): from 9 s (200 k-points, light settings) to 26 s (576 k-points) on 4 vCPUs (AMD EPYC), summing to 2.1 min.", "r²SCAN single point, 3 runs (26 atoms, spin-polarised, light settings): from 14 s (72 k-points) to 24 s (100 k-points) on 16 vCPUs (AMD EPYC), summing to 58 s.", "r²SCAN relaxation (13 atoms, 243 k-points, 6 steps): 10 s on 16 vCPUs (AMD EPYC).", "r²SCAN single point with band energies (13 atoms, 256 k-points, bands at 106 k-points): 12 s on 16 vCPUs (AMD EPYC).", "Together these used 30 vCPU-minutes."]}}